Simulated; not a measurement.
{"formula": "In3SbS6", "space_group": "P2_1/m", "property": "refractive index and optical absorption", "method": {"name": "r²SCAN+rVV10 by independent particles, moved to HSE06's gap, without excitons, local fields, phonons or spin–orbit coupling", "program": "dft", "known_error": "In our tests on 54 crystals with direct gaps over 1.2 eV, it missed the refractive index measured below the gap by 3% on average, while Abbe numbers were about a quarter too high, and absorption near the edge was often only half the measured."}, "notes": ["If p, d or f levels of Sb form a band edge, spin–orbit coupling mixes them, which can brighten a weak or forbidden transition, though not one that parity forbids, and can shrink the spread between polarisations.", "The onsets share the error of HSE06's gap. In our tests on 150 semiconductors to which it gave 1 to 4 eV, HSE06 missed the measured gap by 0.3 eV on average, and was up to about 1 eV too narrow in ionic ones.", "Coordinates of k are in the reciprocal axes of the conventional cell.", "The remaining notes are on the crystal's structure and ground state.", "The gap in r²SCAN+rVV10 is typically 20 to 30% too narrow, by our tests."], "values": {"refractive_index_at_long_wavelengths": 2.92, "electronic_permittivity": 8.53, "refractive_index_at_589_nm": 3.32, "refractive_index_at_589_nm_by_polarisation": {"nearly perpendicular to the bc plane": 3.17, "at 6° from c": 3.31, "along b": 3.48}, "birefringence_at_long_wavelengths": 0.213, "birefringence_at_589_nm": 0.316, "abbe_number": null, "onset_of_direct_absorption_at_1_per_μm_eV": 2.44, "onset_above_band_gap_eV": 0.15, "onset_of_direct_absorption_at_10_per_μm_eV": 2.67, "direct_absorption_at_589_nm_per_μm": 0, "efficiency_of_an_ideal_solar_cell_0.5_μm_thick_by_direct_absorption_percent": 13.2}, "structure": {"cell": {"a": 10.661, "b": 3.86, "c": 12.474, "beta": 116.49}, "sites": [["In", "2e", 0.0292, 0.25, 0.1329], ["In", "2e", 0.2212, 0.25, 0.7125], ["In", "2e", 0.6216, 0.25, 0.4696], ["Sb", "2e", 0.4109, 0.25, 0.0915], ["S", "2e", 0.0138, 0.25, 0.7531], ["S", "2e", 0.3505, 0.25, 0.3913], ["S", "2e", 0.475, 0.25, 0.7447], ["S", "2e", 0.6463, 0.25, 0.0896], ["S", "2e", 0.8345, 0.25, 0.4341], ["S", "2e", 0.8371, 0.25, 0.9185]], "relaxed_in": "r²SCAN+rVV10", "starting_structure": "a calculated one from the Alexandria database"}, "ground_state": {"method": "r²SCAN+rVV10", "program": "dft", "energy_above_hull_meV_per_atom": 32, "magnetic_order": "none"}, "notes_on_the_results": {"notes": ["Every transition is moved up by 0.44 eV, which makes the least direct gap 2.32 eV, as in HSE06. The band gap in HSE06 is 2.28 eV, and without phonons nothing is absorbed between the two.", "The transition across r²SCAN+rVV10's least direct gap, at a point near k = (0.24, 0, −0.24), is weak: its Kane energy 2|p|²/m is 0.13 eV, as a mean over polarisations. The first transition at that point whose mean Kane energy is 1 eV or more lies 0.44 eV higher.", "Some polarisation reaches 1 per μm at 2.40 eV, and at 2.54 eV all of them do, a spread of 0.14 eV. The first polarisation lies nearly perpendicular to the ab plane and the last at 27° from a, 60° apart.", "Up to 9 eV, the mean ε₂, smoothed, has a peak of 13 at 5.0 eV.", "The mean index rises by 0.6379 from 656 to 486 nm, for an Abbe number of 3.6, which doesn't count, since the crystal absorbs at or near those wavelengths.", "Sunlight (AM1.5G) offers 9.2 mA/cm² above the band gap of 2.28 eV, of which a film 500 nm thick on a mirror, with no reflection at its front, absorbs 7.2. With only the radiative loss of a perfect absorber with that gap, a film's efficiency would be 13.2%."]}, "run_times": {"this_property": ["HSE06 single point with band energies (20 atoms, 18 k-points, bands at 4 k-points): 22 s on 16 vCPUs (AMD EPYC).", "r²SCAN+rVV10 single point with independent-particle optics, 2 runs (20 atoms, 40 k-points): 21 s (1 k-point for the optics, 34 empty bands) and 4.4 min (86 empty bands) on 16 vCPUs (AMD EPYC).", "Together these used 82 vCPU-minutes."]}}